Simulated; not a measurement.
{"formula": "La3Ag3In", "space_group": "C2/m", "property": "electric field gradients and quadrupole couplings", "method": {"name": "r²SCAN", "program": "dft", "known_error": "In our tests on 74 crystals, none a known magnet or with a U, 83 quadrupole couplings lay typically 10% from the measured ones, but small ones can be far off, and in four salts with nearly degenerate d orbitals Fe's Mössbauer splittings were mostly 1.6 to 3 times too large."}, "notes": ["The gradients are for atoms at rest. Vzz is the tensor's principal value of largest size. A coupling is the size of eQVzz/h, for the isotope's tabulated quadrupole moment Q (Stone, IAEA, INDC(NDS)-0833, 2021). A site's number counts its element's sites in the structure's order.", "Spin–orbit coupling is left out, which can move the gradients at and beside In. In our tests it moved some heavy elements' by next to nothing, and Bi's in Bi₂Se₃ by over half.", "The gradients are those of the magnetic state, whose order, uneven filling of the orbitals or slight distortion can give a site a gradient or an asymmetry that the structure's symmetry forbids. Where it makes a site's atoms differ, the largest is given. An NQR line leaves out the hyperfine field of that order, which would split it."], "caution": "The crystal's structure or ground state is in some doubt; see the notes after the results.", "structure": {"cell": {"a": 11.545, "b": 4.598, "c": 15.62, "beta": 108.25}, "sites": [["La", "4i", 0.0341, 0, 0.3864], ["La", "4i", 0.1054, 0, 0.9207], ["La", "4i", 0.246, 0, 0.2288], ["Ag", "4i", 0.3724, 0, 0.4588], ["Ag", "4i", 0.3914, 0, 0.9245], ["Ag", "4i", 0.4674, 0, 0.7685], ["In", "4i", 0.2555, 0, 0.6057]], "relaxed_in": "r²SCAN", "starting_structure": "a calculated one from the Alexandria database"}, "values": {"sites": {"La1": {"Vzz_1e21_V_per_m2": 5.41, "asymmetry": 0.66, "isotope": "139La", "quadrupole_coupling_size_MHz": 27.0, "highest_NQR_line_MHz": 5.51}, "La2": {"Vzz_1e21_V_per_m2": 7.73, "asymmetry": 0.16, "isotope": "139La", "quadrupole_coupling_size_MHz": 38.5, "highest_NQR_line_MHz": 8.24}, "La3": {"Vzz_1e21_V_per_m2": 7.86, "asymmetry": 0.25, "isotope": "139La", "quadrupole_coupling_size_MHz": 39.1, "highest_NQR_line_MHz": 8.33}, "Ag1": {"Vzz_1e21_V_per_m2": 6.31, "asymmetry": 0.18}, "Ag2": {"Vzz_1e21_V_per_m2": -4.32, "asymmetry": 0.38}, "Ag3": {"Vzz_1e21_V_per_m2": -6.66, "asymmetry": 0.07}, "In": {"Vzz_1e21_V_per_m2": 8.33, "asymmetry": 0.13, "Vzz_axis": "along c", "isotope": "115In", "quadrupole_coupling_size_MHz": 155, "highest_NQR_line_MHz": 25.9}}}, "ground_state": {"method": "r²SCAN", "program": "dft", "energy_above_hull_meV_per_atom": 75, "magnetic_order": "ferromagnetic"}, "notes_on_the_results": {"notes": ["By Löwdin's projections, In's p orbital along the axis of Vzz holds 0.81 electrons, and the two across it 0.89 each on average. These counts move charge from anions to cations, so they compare only between sites with like neighbours, and to about 0.03 electron. In our tests an imbalance of under 0.2 electron followed the gradient poorly.", "At La1, La2, La3, Ag1, Ag2 and Ag3, a coarser mesh of k-points may change the gradient by up to a quarter, or by 0.04 × 10²¹ V/m² where it is small.", "The remaining notes are on the crystal's structure and ground state.", "DFT often gives a metal weak moments that the real one lacks, so this one's may not be real."]}, "run_times": {"this_property": ["r²SCAN single point with electric field gradients, 2 runs (14 atoms, spin-polarised): 98 s (288 k-points) and 3.9 min (540 k-points) on 16 vCPUs (Intel Xeon).", "r²SCAN single point (14 atoms, 288 k-points, spin-polarised): 3.3 min on 16 vCPUs (Intel Xeon).", "Together these used 2.4 vCPU-hours."]}}